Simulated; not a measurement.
{"formula": "CaGaO2Br", "space_group": "C2/m", "property": "spin–orbit splittings at the band edges", "method": {"name": "r²SCAN with spin–orbit coupling", "program": "dft", "known_error": "In our tests on 11 semiconductors with no atom heavier than tellurium, r²SCAN's split-off energies were typically 5% under the measured ones (in Carrier and Wei, arXiv:cond-mat/0403409), while its gaps are usually too narrow, and its spin splittings have had only one test against measurement (Sakano et al., arXiv:1205.3005)."}, "notes": ["The bands, and so the gap, were made self-consistent with spin–orbit coupling, with no atom moved.", "The crystal has an inversion, which with time reversal keeps every level twofold, so no band's spins are split.", "Coordinates of k are in the reciprocal axes of the conventional cell.", "The remaining notes are on the crystal's structure and ground state.", "The gap in r²SCAN is typically 20 to 30% too narrow, by our tests."], "structure": {"cell": {"a": 10.032, "b": 3.829, "c": 9.096, "beta": 102.7}, "sites": [["Ca", "4i", 0.1045, 0, 0.2777], ["Ga", "4i", 0.362, 0, 0.0012], ["O", "4i", 0.1867, 0, 0.05], ["O", "4i", 0.476, 0, 0.8497], ["Br", "4i", 0.1625, 0, 0.6274]], "relaxed_in": "r²SCAN", "starting_structure": "a calculated one from the Open Quantum Materials Database"}, "values": {"r²SCAN_gap_without_the_coupling_eV": 4.13, "r²SCAN_gap_with_the_coupling_eV": 4.08, "valence_top_at": "zone-boundary point k = (1, 0, −0.5)", "conduction_bottom_at": "Γ", "valence_spin_splitting_meV": 0, "valence_spin_splitting_coefficient_α_eV_Å": 0, "conduction_spin_splitting_meV": 0, "conduction_spin_splitting_coefficient_α_eV_Å": 0}, "ground_state": {"method": "r²SCAN", "program": "dft", "energy_above_hull_meV_per_atom": 0, "magnetic_order": "none"}, "notes_on_the_results": {"notes": ["Without the coupling, neither edge is a threefold level that lies clear of the other bands, so no split-off energy is given."]}, "run_times": {"this_property": ["r²SCAN+SOC single point with band energies (10 atoms, 60 k-points, with a search for the band edges over many further k-points): 21 s on 16 vCPUs (Intel Xeon)."]}}